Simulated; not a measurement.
{"formula": "Hf6ZrAl", "space_group": "Amm2", "property": "Bader charges", "method": {"name": "r²SCAN, with Bader's analysis of the density", "program": "our DFT code", "known_error": "In our tests on over 100 crystals, our DFT code's and VASP's mean charges of an element differed by 0.01 e in the median, and by about 0.3 e at most, in perchlorates, where our DFT code's match a calculation with all the electrons."}, "notes": ["Sites are numbered by element in the order of the structure's list, and are given only where an element's atoms differ by 0.05 e or more.", "A Bader charge is not an oxidation state: in a salt it's usually smaller, and in an alloy it also counts how the atoms share the space.", "Our own script averages the atoms' charges, and gives any maximum of the density on a bond between two like atoms of a non-metal or metalloid to those atoms.", "Electrons between the atoms, as in an electride, count as an atom's unless the density has a maximum there.", "The values leave out spin–orbit coupling."], "values": {"mean_charges_e": {"Hf": 0.09, "Zr": 0.47, "Al": -1.03}, "charges_of_unlike_sites_e": {"Hf1": 0.2, "Hf2": 0.06, "Hf3": 0.16, "Hf4": -0.01}, "mean_basin_volumes_Å3": {"Hf": 21.6, "Zr": 19.5, "Al": 23.0}}, "structure": {"cell": {"a": 4.273, "b": 8.918, "c": 9.037}, "sites": [["Hf", "2a", 0, 0, 0], ["Hf", "2b", 0.5, 0, 0.2479], ["Hf", "4d", 0, 0.2441, 0.7501], ["Hf", "4e", 0.5, 0.2482, 0.0013], ["Zr", "2a", 0, 0, 0.5025], ["Al", "2b", 0.5, 0, 0.7518]], "relaxed_in": "r²SCAN", "starting_structure": "a calculated one from the Alexandria database"}, "ground_state": {"method": "r²SCAN", "program": "our DFT code", "energy_above_hull_meV_per_atom": 74, "magnetic_order": "none"}, "run_times": {"this_property": ["Our DFT code, r²SCAN single point with Bader charges (8 atoms, 512 k-points): 3.0 min on 4 vCPUs (Intel Xeon)."]}}